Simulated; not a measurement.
{"formula": "Ba2PdAu2", "space_group": "C2/m", "property": "Bader charges", "method": {"name": "r²SCAN, with Bader's analysis of the density", "program": "our DFT code", "known_error": "In our tests on over 100 crystals, our DFT code's and VASP's mean charges of an element differed by 0.01 e in the median, and by about 0.3 e at most, in perchlorates, where our DFT code's match a calculation with all the electrons."}, "notes": ["Sites are numbered by element in the order of the structure's list, and are given only where an element's atoms differ by 0.05 e or more.", "A Bader charge is not an oxidation state: in a salt it's usually smaller, and in an alloy it also counts how the atoms share the space.", "Our own script averages the atoms' charges, and gives any maximum of the density on a bond between two like atoms of a non-metal or metalloid to those atoms.", "Electrons between the atoms, as in an electride, count as an atom's unless the density has a maximum there.", "The values leave out spin–orbit coupling."], "values": {"mean_charges_e": {"Ba": 1.29, "Pd": -0.71, "Au": -0.94}, "charges_of_unlike_sites_e": {"Ba1": 1.25, "Ba2": 1.33, "Au1": -0.8, "Au2": -1.07}, "mean_basin_volumes_Å3": {"Ba": 28.3, "Pd": 27.0, "Au": 33.2}}, "structure": {"cell": {"a": 11.91, "b": 4.566, "c": 12.419, "beta": 117.43}, "sites": [["Ba", "4i", 0.0856, 0, 0.3884], ["Ba", "4i", 0.3059, 0, 0.8648], ["Pd", "4i", 0.4231, 0, 0.1911], ["Au", "4i", 0.0419, 0, 0.9121], ["Au", "4i", 0.3697, 0, 0.3846]], "relaxed_in": "r²SCAN", "starting_structure": "a calculated one from the Alexandria database"}, "ground_state": {"method": "r²SCAN", "program": "our DFT code", "energy_above_hull_meV_per_atom": 10, "magnetic_order": "none"}, "run_times": {"this_property": ["Our DFT code, r²SCAN single point with Bader charges (10 atoms, 384 k-points): 23 s on 16 vCPUs (AMD EPYC)."]}}